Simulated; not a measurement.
{"film": "amorphous ZrO₂", "guest": "Sn", "charge": "+4", "method": "Plane-wave PAW DFT in our DFT code, at Γ, in fixed periodic cells with one added atom of the guest. Many starts were proposed by a learned potential, and r²SCAN found every structure here, with a cutoff of 330 eV, coarse grids and a held total spin. Energies are single points at those structures, with a free spin and the program's search for lower electronic states, in r²SCAN, r²SCAN+rVV10 and PBEsol at 570 eV, and in HSE06 and DD-PBE0 at 510 eV. (The cutoffs are smooth, and the program's warnings quote their upper ends, 10% higher.) Another method may prefer another site, spin or path than r²SCAN's. DD-PBE0 is PBE0 with 1/ε∞ of exact exchange, here 0.22. A full shell with a wide gap was tested for a magnetic state only in r²SCAN. There is no spin–orbit coupling, and no thermal or zero-point term. A cell's highest filled and lowest empty Kohn–Sham levels are given where they lie at the guest, shifted for its images, which can put them outside the gap.", "cells": "The film is modelled by 6 periodic cells, with no surface, which were chosen from 12 for a low energy and a wide gap. First the learned potential PET-MAD-S 1.6 quenched them from the melt at a median rate of about 70 K/ps, with springs to keep hot anions from pairing. r²SCAN, in an earlier build of our DFT code, then aged each by keeping whichever of over 100 local disturbances lowered it, and r²SCAN+rVV10 relaxed it to zero stress. This record uses 3 of them.", "check_against_measurements": "This film and charge haven't been checked. In the method's main check, which it missed, singly charged ions' barriers in SiO₂ and As₂Se₃ were about a quarter too low. Six looser comparisons were from 56% too low to 31% too high, and four disputed or doubtful measurements were missed by factors of 2 to 9.", "known_errors": "Cells' barriers scatter by a median 21% of their mean. A missed chain leaves a barrier too high, and a missed site too low. Searched twice as hard from another seed, 11 barriers under 2.8 eV moved by a mean of 7% (37% at worst). Higher ones are usually too high: 11 moved by a mean of 12% (39% at worst), mostly downwards. The RPA, at r²SCAN's structures, differed from 113 full shells' barriers by a mean of 4%, and VASP's r²SCAN from 14 barriers by 1%. In cells four times as large, 9 barriers at charge +1 moved by a mean of 1.4%, and 3 other saddles weren't found again. Real films have rarer and deeper traps, and other defects, than a few small cells do.", "film_alone": {"atoms_in_a_cell": {"O": 72, "Zr": 36}, "density_g_per_cm3": 5.51, "r²SCAN_permittivity_at_Γ_as_a_median_of_three_cells": {"static": 21.48, "optical": 4.61}, "gap_at_Γ_eV": {"r²SCAN": 4.1, "r²SCAN+rVV10": 4.09, "PBEsol": 3.59, "HSE06": 5.17, "DD-PBE0": 5.66}}, "definitions": "A cell's barrier is the highest top on the lowest chain of hops found that takes the guest from its lowest site to a site at least 10 Å away, and counts from the lowest site. The search, in r²SCAN, pulled the guest from the low sites in many directions, ran elastic bands between some of them, converged the saddles that mattered, and relaxed to both sides of each. The other methods were run only at the first site and r²SCAN's one or two highest tops, so they can miss their own highest. It's that atom's own barrier, with no field and no other defect. The charge is the whole cell's, and the barrier has no correction for its images. The film's strain energy is that of its atoms as they stand, with the guest taken away, over the untouched film. Its lasting change compares the last site with the first, each emptied and relaxed. Two of the film's atoms count as bonded up to 0.33 Å over their covalent radii's sum, unless both are Si, Ge, B or P and they share two or more N, O or C neighbours. A bond is listed as broken or made only if their distance also changes by over 0.5 Å, and a metal's contacts with metals, Si or Ge aren't listed.", "this_charge's_mean_energy_over_the_stablest_at_mid-gap_eV": {"r²SCAN": 0.0, "HSE06": 0.0}, "mean_barrier_eV": {"r²SCAN": 4.4, "r²SCAN+rVV10": 4.41, "PBEsol": 4.03, "HSE06": 4.38, "DD-PBE0": 4.37}, "methods_spread_percent_of_r²SCAN's": 9, "methods_agree_on_the_cells'_order": true, "rates": {"about": "log₁₀ of the rate a second of such a move, from each method's mean barrier, with an assumed prefactor of 10¹³ a second, no field, and the film and the charge unchanged. An error of 0.2 eV is 1.5 powers of ten at 400 °C.", "100 °C": {"r²SCAN": -46.4, "r²SCAN+rVV10": -46.6, "PBEsol": -41.4, "HSE06": -46.2, "DD-PBE0": -46.0, "r²SCAN's_slowest_and_fastest_cells": [-54.3, -42.6]}, "400 °C": {"r²SCAN": -19.9, "r²SCAN+rVV10": -20.0, "PBEsol": -17.2, "HSE06": -19.8, "DD-PBE0": -19.7, "r²SCAN's_slowest_and_fastest_cells": [-24.3, -17.8]}}, "by_cell": {"cell 1": {"search": "9 paths that a learned potential proposed, 261 pulls and 13 bands met 166 sites and 55 converged saddles, in 13,185 force calls, of which the last 4,952 gained little or nothing.", "barrier_eV": {"r²SCAN": 4.11, "r²SCAN+rVV10": 4.11, "PBEsol": 3.91, "HSE06": 4.28, "DD-PBE0": 4.23}, "r²SCAN": {"lowest_site": {"film's_bonds_changed": {"broken": {"Zr–O": 19}, "made": {"Zr–O": 18}}, "neighbours_Å": "O 2.00, O 2.05, O 2.06, O 2.08, O 2.09, O 2.21", "guest's_Bader_charge_e": 2.58, "cell's_moment_μB": 0, "film's_strain_energy_eV": 8.2, "atoms_within_3.6_Å_of_the_guest_xyz": "O -1.24 1.20 0.99; O -0.21 1.15 -1.68; O 1.30 -0.69 1.44; O 1.52 -0.94 -1.06; O -0.69 -1.92 0.46; O 1.23 1.77 0.48; O -0.85 -1.56 -2.29; Zr 0.65 -2.84 -1.24; Zr 2.23 1.06 2.16; Zr 1.06 2.85 -1.25; Zr 0.43 -2.52 2.23; Zr -0.70 0.09 -3.37; Zr 3.11 -1.47 0.27; O 0.46 1.92 2.96; Zr -3.20 1.45 0.74"}, "highest_top": {"distance_from_the_lowest_site_Å": 5.6, "film's_bonds_changed_since_then": {"broken": {"Zr–O": 30}, "made": {"Zr–O": 26}}, "neighbours_Å": "O 1.91, O 1.93, O 1.94, O 2.00, O 2.32", "guest's_Bader_charge_e": 2.53, "cell's_moment_μB": 0, "film's_strain_energy_eV": 10.19, "atoms_within_3.6_Å_of_the_guest_xyz": "O -1.88 0.35 -0.10; O 0.19 1.55 1.13; O 0.34 -1.91 0.07; O 1.65 0.08 -1.12; O -0.29 1.62 -1.63; O 0.08 -0.88 2.65; Zr -1.73 2.42 0.58; Zr 0.66 0.35 -3.02; Zr 1.82 -2.57 -1.19; Zr 3.22 1.01 0.02; Zr -3.38 -0.80 0.72; Zr 0.50 -2.93 1.94"}, "hops": [{"top_eV": 3.35, "neighbours_at_the_top_Å": "O 1.95, O 1.97, O 2.00, O 2.13, O 2.53", "next_site_eV": 0.59, "neighbours_there_Å": "O 2.00, O 2.05, O 2.06, O 2.07, O 2.08, O 2.22", "guest_moves_Å": 0.0, "film's_largest_move_Å": 1.1, "lesser_sites_passed": 3}, {"top_eV": 3.79, "neighbours_at_the_top_Å": "O 1.95, O 1.98, O 2.05, O 2.06, O 2.08, O 2.58", "next_site_eV": 0.24, "neighbours_there_Å": "O 1.92, O 2.00, O 2.00, O 2.07, O 2.11", "guest_moves_Å": 3.8, "film's_largest_move_Å": 3.0, "lesser_sites_passed": 7}, {"top_eV": 3.98, "neighbours_at_the_top_Å": "O 1.96, O 1.99, O 2.04, O 2.04, O 2.06", "next_site_eV": 0.34, "neighbours_there_Å": "O 1.95, O 2.02, O 2.03, O 2.10, O 2.10, O 2.17", "guest_moves_Å": 5.4, "film's_largest_move_Å": 2.5, "lesser_sites_passed": 4}, {"top_eV": 4.11, "neighbours_at_the_top_Å": "O 1.91, O 1.93, O 1.94, O 2.00, O 2.32", "next_site_eV": 1.32, "neighbours_there_Å": "O 1.96, O 1.97, O 1.98, O 2.02, O 2.08, O 2.53", "guest_moves_Å": 3.0, "film's_largest_move_Å": 2.7, "lesser_sites_passed": 5}, {"top_eV": 3.74, "neighbours_at_the_top_Å": "O 1.96, O 2.02, O 2.07, O 2.09, O 2.10", "next_site_eV": 0.82, "neighbours_there_Å": "O 1.99, O 2.05, O 2.08, O 2.08, O 2.12, O 2.12", "guest_moves_Å": 6.1, "film's_largest_move_Å": 1.7, "lesser_sites_passed": 9}, {"top_eV": 3.45, "neighbours_at_the_top_Å": "O 1.93, O 1.94, O 1.94, O 2.11, O 2.48", "next_site_eV": 3.29, "neighbours_there_Å": "O 1.94, O 1.94, O 1.94, O 2.07, O 2.27", "guest_moves_Å": 1.5, "film's_largest_move_Å": 1.2}], "film's_bonds_changed_at_the_end": {"broken": {"Zr–O": 22}, "made": {"Zr–O": 22}}, "lasting_change_in_the_film_eV": -1.85}}, "cell 2": {"search": "13 paths that a learned potential proposed, 582 pulls and 22 bands met 313 sites and 70 converged saddles, in 31,133 force calls, of which the last 5,391 gained little or nothing. It had gone on from a lower site that was found after it first ended.", "barrier_eV": {"r²SCAN": 4.98, "r²SCAN+rVV10": 5.0, "PBEsol": 4.55, "HSE06": 4.82, "DD-PBE0": 4.83}, "r²SCAN": {"lowest_site": {"film's_bonds_changed": {"broken": {"Zr–O": 5}, "made": {"Zr–O": 6}}, "neighbours_Å": "O 1.99, O 2.04, O 2.05, O 2.08, O 2.12, O 2.17", "guest's_Bader_charge_e": 2.59, "cell's_moment_μB": 0, "film's_strain_energy_eV": 7.67, "atoms_within_3.6_Å_of_the_guest_xyz": "O -0.01 1.91 0.58; O 0.77 -0.53 1.81; O -0.76 -1.72 -0.83; O 1.59 0.15 -1.33; O -1.47 0.80 -1.30; O -1.82 -0.29 1.13; Zr -1.69 -0.83 -2.69; Zr -1.31 0.28 3.09; Zr -1.38 2.98 -0.83; O 0.64 -3.32 0.84; Zr -2.54 -2.37 0.32; O 2.39 2.07 1.65; Zr -3.52 0.63 -0.02"}, "highest_top": {"distance_from_the_lowest_site_Å": 6.2, "film's_bonds_changed_since_then": {"broken": {"Zr–O": 12}, "made": {"Zr–O": 9}}, "neighbours_Å": "O 1.95, O 1.98, O 2.00, O 2.00, O 2.49", "guest's_Bader_charge_e": 2.44, "cell's_moment_μB": 0, "lowest_empty_level": {"over_the_film's_valence_edge_eV": 2.92, "share_on_the_guest": 0.27}, "film's_strain_energy_eV": 8.88, "atoms_within_3.6_Å_of_the_guest_xyz": "O 0.22 -0.89 1.72; O 1.08 1.02 -1.31; O -0.68 -1.14 -1.49; O -0.63 1.67 0.91; O 1.40 -2.05 -0.25; Zr 1.98 2.24 0.16; O -2.28 -1.95 0.22; Zr -0.47 -2.81 1.00; O -1.52 1.70 -2.28; O 3.19 0.65 0.40; O 1.78 2.02 2.13; Zr -1.12 -0.03 -3.26; Zr 1.07 -2.50 -2.25"}, "hops": [{"top_eV": 3.48, "neighbours_at_the_top_Å": "O 1.95, O 1.95, O 2.06, O 2.06, O 2.30, O 2.49, O 2.60", "next_site_eV": 2.63, "neighbours_there_Å": "O 1.94, O 1.99, O 2.06, O 2.10, O 2.13, O 2.14", "guest_moves_Å": 1.4, "film's_largest_move_Å": 2.7, "lesser_sites_passed": 1}, {"top_eV": 3.87, "neighbours_at_the_top_Å": "O 1.88, O 2.00, O 2.00, O 2.06, O 2.14", "next_site_eV": 3.16, "neighbours_there_Å": "O 1.89, O 1.99, O 2.00, O 2.03, O 2.05", "guest_moves_Å": 1.5, "film's_largest_move_Å": 1.2, "lesser_sites_passed": 1}, {"top_eV": 4.18, "neighbours_at_the_top_Å": "O 1.89, O 1.93, O 2.01, O 2.06, O 2.44, O 2.56", "next_site_eV": 3.4, "neighbours_there_Å": "O 1.94, O 2.00, O 2.02, O 2.11, O 2.12, O 2.56", "guest_moves_Å": 2.7, "film's_largest_move_Å": 1.2, "lesser_sites_passed": 5}, {"top_eV": 4.98, "neighbours_at_the_top_Å": "O 1.95, O 1.98, O 2.00, O 2.00, O 2.49", "next_site_eV": 3.5, "neighbours_there_Å": "O 1.98, O 1.99, O 2.01, O 2.16, O 2.17, O 2.40", "guest_moves_Å": 3.8, "film's_largest_move_Å": 1.2, "lesser_sites_passed": 5}, {"top_eV": 4.77, "neighbours_at_the_top_Å": "O 2.00, O 2.06, O 2.07, O 2.16, O 2.22, O 2.26", "next_site_eV": 0.23, "neighbours_there_Å": "O 1.96, O 2.07, O 2.08, O 2.09, O 2.12, O 2.23", "guest_moves_Å": 3.1, "film's_largest_move_Å": 3.0, "lesser_sites_passed": 1}, {"top_eV": 2.46, "neighbours_at_the_top_Å": "O 1.93, O 1.95, O 2.02, O 2.07, O 2.09", "next_site_eV": 1.7, "neighbours_there_Å": "O 1.94, O 1.99, O 1.99, O 2.02, O 2.03", "guest_moves_Å": 2.1, "film's_largest_move_Å": 1.2}], "film's_bonds_changed_at_the_end": {"broken": {"Zr–O": 14}, "made": {"Zr–O": 12}}, "lasting_change_in_the_film_eV": 0.06}}, "cell 3": {"search": "6 paths that a learned potential proposed, 332 pulls and 13 bands met 175 sites and 48 converged saddles, in 14,741 force calls, of which the last 4,936 gained little or nothing.", "barrier_eV": {"r²SCAN": 4.12, "r²SCAN+rVV10": 4.11, "PBEsol": 3.61, "HSE06": 4.03, "DD-PBE0": 4.04}, "r²SCAN": {"lowest_site": {"film's_bonds_changed": {"broken": {"Zr–O": 12}, "made": {"Zr–O": 11}}, "neighbours_Å": "O 1.98, O 2.02, O 2.03, O 2.15, O 2.15, O 2.16", "guest's_Bader_charge_e": 2.54, "cell's_moment_μB": 0, "film's_strain_energy_eV": 6.73, "atoms_within_3.6_Å_of_the_guest_xyz": "O 0.96 -0.02 1.73; O -0.65 -0.22 -1.91; O 1.48 -1.15 -0.78; O 0.32 2.02 -0.66; O -1.57 0.80 1.24; O -0.90 -1.76 0.88; Zr -1.59 1.77 -1.81; Zr 0.48 -2.08 -2.39; Zr -0.23 1.28 3.01; Zr 0.63 -2.04 2.64; Zr -2.68 -0.85 2.05; O -3.25 0.58 -1.31"}, "highest_top": {"distance_from_the_lowest_site_Å": 6.6, "film's_bonds_changed_since_then": {"broken": {"Zr–O": 3}, "made": {"Zr–O": 5}}, "neighbours_Å": "O 1.97, O 1.97, O 2.00, O 2.01, O 2.21, O 2.38", "guest's_Bader_charge_e": 2.49, "cell's_moment_μB": 0, "film's_strain_energy_eV": 9.54, "atoms_within_3.6_Å_of_the_guest_xyz": "O 0.67 1.19 1.42; O 0.41 -1.57 -1.11; O -1.64 -0.09 1.13; O -0.26 1.62 -1.16; O 0.49 -1.56 1.49; O 2.37 0.19 -0.11; Zr 2.11 -1.98 0.24; Zr 1.65 2.43 -0.02; O -2.47 -1.34 -0.85; Zr -1.86 -2.28 0.86; Zr -0.81 1.83 2.59; O 1.44 0.24 -3.15; Zr 0.26 -1.42 -3.19; O -2.37 2.26 1.29; Zr -3.52 0.58 0.36; O -0.05 3.53 0.62"}, "hops": [{"top_eV": 2.75, "neighbours_at_the_top_Å": "O 1.91, O 1.97, O 2.02, O 2.08, O 2.49", "next_site_eV": 1.71, "neighbours_there_Å": "O 1.97, O 2.00, O 2.01, O 2.07, O 2.11", "guest_moves_Å": 3.3, "film's_largest_move_Å": 0.6, "lesser_sites_passed": 1}, {"top_eV": 3.34, "neighbours_at_the_top_Å": "O 1.95, O 1.96, O 1.96, O 2.05", "next_site_eV": 2.48, "neighbours_there_Å": "O 2.00, O 2.02, O 2.03, O 2.08, O 2.12, O 2.18", "guest_moves_Å": 2.1, "film's_largest_move_Å": 0.6}, {"top_eV": 3.82, "neighbours_at_the_top_Å": "O 1.95, O 1.97, O 2.01, O 2.04, O 2.09", "next_site_eV": 3.49, "neighbours_there_Å": "O 1.96, O 1.97, O 2.00, O 2.02, O 2.10", "guest_moves_Å": 1.2, "film's_largest_move_Å": 1.3, "lesser_sites_passed": 1}, {"top_eV": 4.12, "neighbours_at_the_top_Å": "O 1.97, O 1.97, O 2.00, O 2.01, O 2.21, O 2.38", "next_site_eV": 2.56, "neighbours_there_Å": "O 1.98, O 2.04, O 2.04, O 2.06, O 2.10, O 2.25", "guest_moves_Å": 1.5, "film's_largest_move_Å": 1.9, "lesser_sites_passed": 2}, {"top_eV": 3.45, "top_is": "the highest point of a pull or a band, as no saddle converged", "neighbours_at_the_top_Å": "O 1.94, O 1.97, O 2.14, O 2.14, O 2.33, O 2.52", "next_site_eV": 1.53, "neighbours_there_Å": "O 1.98, O 2.03, O 2.08, O 2.14, O 2.15, O 2.23", "guest_moves_Å": 2.6, "film's_largest_move_Å": 1.3, "lesser_sites_passed": 1}, {"top_eV": 2.45, "neighbours_at_the_top_Å": "O 1.94, O 1.94, O 1.97, O 2.30, O 2.48", "next_site_eV": 1.18, "neighbours_there_Å": "O 2.00, O 2.03, O 2.07, O 2.09, O 2.10, O 2.23", "guest_moves_Å": 2.0, "film's_largest_move_Å": 0.4}], "film's_bonds_changed_at_the_end": {"broken": {"Zr–O": 6}, "made": {"Zr–O": 7}}, "lasting_change_in_the_film_eV": 2.32}}}, "doubts": ["Some of these results are doubtful; see the notes after them."], "notes_on_the_results": {"doubts": ["In cell 3 the guest leaves the film damaged, so a lower way probably exists, which may be a collective one."]}, "run_times": ["further relaxations at one charge, in r²SCAN at the searches' cutoff, in our DFT code, 3 runs (109 atoms): 1,061 to 1,139 s each on 8 vCPUs (AMD EPYC).", "a stretch of the search for hops, in r²SCAN at the searches' cutoff, in our DFT code, 11 runs (109 atoms): 1,127 to 7,978 s each on 16 vCPUs (AMD EPYC, AMD EPYC 9755, Intel Xeon, Intel Xeon 6975P-C).", "searches for saddles and their ends with a learned potential, and not DFT, 8 runs (109 atoms): 383 to 1,126 s each on one shared H100.", "saddles from proposed paths, in r²SCAN at the searches' cutoff, in our DFT code, 3 runs (109 atoms): 3,170 to 9,923 s each on 8 vCPUs (AMD EPYC 9755, Intel Xeon).", "bands that could complete a lower chain, in r²SCAN at the searches' cutoff, in our DFT code, 2 runs (109 atoms): 32 to 40 s each on one H100.", "single points in r²SCAN, with the search for lower states, in our DFT code, 13 runs (108 to 109 atoms): 143 to 611 s each on 8 vCPUs (AMD EPYC 9755).", "single points in r²SCAN, then r²SCAN+rVV10, then PBEsol, with the search for lower states, in our DFT code, 7 runs (109 atoms): 121 to 275 s each on 8 vCPUs (AMD EPYC 9755).", "single points in HSE06, then DD-PBE0, with the search for lower states, in our DFT code, 7 runs (109 atoms): 15 to 22 s each on one H100.", "relaxations of the film with the guest taken out, in r²SCAN at the searches' cutoff, in our DFT code, 4 runs (108 atoms): 255 to 558 s each on 4 vCPUs (AMD EPYC 9755).", "a stretch of the search for hops, in r²SCAN at the searches' cutoff, in our DFT code, 3 runs (109 atoms): 326 to 956 s each on one H100.", "saddles from proposed paths, in r²SCAN at the searches' cutoff, in our DFT code (109 atoms): 74 s on one H100."]}